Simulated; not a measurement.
{"formula": "ZrO2", "space_group": "P2_1/c", "property": "Bader charges", "method": {"name": "r²SCAN, with Bader's analysis of the density", "program": "our DFT code", "known_error": "In our tests on over 100 crystals, our DFT code's and VASP's mean charges of an element differed by 0.01 e in the median, and by about 0.3 e at most, in perchlorates, where our DFT code's match a calculation with all the electrons."}, "notes": ["Sites are numbered by element in the order of the structure's list, and are given only where an element's atoms differ by 0.05 e or more.", "A Bader charge is not an oxidation state: in a salt it's usually smaller, and in an alloy it also counts how the atoms share the space.", "Our own script averages the atoms' charges, and gives any maximum of the density on a bond between two like atoms of a non-metal or metalloid to those atoms.", "The remaining notes are on the crystal's structure and ground state.", "The gap in r²SCAN is typically 20 to 30% too narrow, by our tests."], "values": {"mean_charges_e": {"Zr": 2.69, "O": -1.34}, "charges_of_unlike_sites_e": {"O1": -1.37, "O2": -1.32}, "mean_basin_volumes_Å3": {"Zr": 10.0, "O": 12.7}}, "structure": {"cell": {"a": 5.154, "b": 5.226, "c": 5.332, "beta": 99.41}, "sites": [["Zr", "4e", 0.2239, 0.0422, 0.2903], ["O", "4e", 0.0503, 0.7428, 0.5224], ["O", "4e", 0.4313, 0.1673, 0.6551]], "relaxed_in": "r²SCAN", "starting_structure": "a measured one from the Crystallography Open Database"}, "ground_state": {"method": "r²SCAN", "program": "our DFT code", "energy_above_hull_meV_per_atom": 0, "magnetic_order": "none"}, "run_times": {"this_property": ["Our DFT code, r²SCAN single point with Bader charges (12 atoms, 280 k-points): 42 s on 4 vCPUs (AMD EPYC)."]}}